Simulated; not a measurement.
{"formula": "SrCa5O6", "space_group": "C2/m", "property": "point defect", "of": {"defect": "F on O's site", "site": ["O", "8j", 0.2433, 0.3281, 0.7462]}, "method": {"name": "HSE06 supercell at one k-point, with the atoms held where r²SCAN left them after a search in PBEsol, and corrected for its size", "program": "VASP 6.6.1, with our DFT code for the band gap and the permittivities, and pydefect 0.10.1 for the correction", "known_error": "Twenty donors' levels were 0.13 eV from measured ones on average, but the eight deeper than 0.1 eV were 0.3 off and the worst 1.2."}, "notes": ["Charges from +1 to −1 were calculated, in a supercell of 60 atoms whose images lie 9.7 Å apart. There, at one mean-value k-point, away from Γ, VASP relaxed eleven defect structures with PBEsol, and then, with r²SCAN, the best at each charge that the defect held. A relaxation stops, often at its first step in the second functional, once it is predicted to gain under 4 meV more in the first or 8 meV in the second, and that gain is counted. One that runs out of steps may have up to 50 meV left. The size correction (after Kumagai and Oba) uses a static permittivity of 15.3 to 15.6 by axis. Of two sites it is on the one that is lowest at a charge of +1, by 0.00 eV in PBEsol. Its other charges were started only there, and on another site its levels may differ.", "Only the nearest neighbours are listed, so longer bonds may be left out.", "The remaining notes are on the crystal's structure and ground state.", "The gap in r²SCAN is typically 20 to 30% too narrow, by our tests."], "caution": "Some of these results are doubtful; see the notes after them.", "structure": {"cell": {"a": 5.954, "b": 10.314, "c": 5.949, "beta": 109.48}, "sites": [["Sr", "2a", 0, 0, 0], ["Ca", "2d", 0, 0.5, 0.5], ["Ca", "4g", 0, 0.3334, 0], ["Ca", "4h", 0, 0.1683, 0.5], ["O", "4i", 0.2582, 0, 0.7435], ["O", "8j", 0.2433, 0.3281, 0.7462]], "relaxed_in": "r²SCAN", "starting_structure": "a calculated one from the Alexandria database"}, "values": {"host_band_gap_eV": 5.19, "stable_charges": [1, 0], "transition_levels": [{"charges": "+1/0", "above_valence_band_eV": 5.16, "below_conduction_band_eV": 0.03, "kind": "shallow donor"}]}, "ground_state": {"method": "r²SCAN", "program": "our DFT code", "energy_above_hull_meV_per_atom": 19, "magnetic_order": "none"}, "notes_on_the_results": {"notes": ["VASP then ran HSE06 on two of the defect's structures and on the perfect cell, with the atoms held. Those are the states that were stable in r²SCAN or might become so, and the hybrid hasn't tested any other charge. The valence-band top is the perfect cell's highest level, moved by r²SCAN's step from its k-point to the true top, and the gap of 5.2 eV is HSE06's by our DFT code.", "As the Fermi level rises through the gap, the defect's charge goes from +1 to 0. (+1/0) is shallow: no deeper state of its electron was found, and a hydrogen-like model with a calculated band mass of 0.56 free-electron masses binds it by roughly 0.032 eV. No negative state was found to be stable in the gap.", "Counting from the valence-band top, the study from r²SCAN's energies, in the same gap, has (+1/0) shallow, about 0.032 eV from the conduction-band bottom by a hydrogen-like model.", "At a charge of +1, it has 5 Ca at 2.43 to 2.54 Å and 1 Sr at 2.55 Å, where O had 5 Ca at 2.35 to 2.44 Å and 1 Sr at 2.49 Å.", "In HSE06 some of the charge is in a band at a charge of 0, so that state is left out.", "At a charge of −1 the extra electrons spread widely from each of the search's usual starting structures that settled in PBEsol, whose conduction band lies too low. So four distorted starting structures were relaxed again at a k-point where that band lies 0.58 eV higher. None gave a settled structure with those electrons localised in the gap. A DX centre isn't ruled out.", "These further numbers aren't settled. A state at a charge of 0 isn't counted, since some of the charge is in a band. If it is counted, then by HSE06's own states, at +1 and 0, (+1/0) lies 0.03 eV below the conduction-band bottom. The energy of so spread an electron depends on the cell. At its one k-point, the perfect crystal's lowest empty level lies 0.30 eV above the conduction-band bottom, and the electron gains up to 0.15 eV by exchange with itself.", "A shallow level's depth isn't the hybrid's own, since the model takes its mass and permittivity from the study in r²SCAN. HSE06 often makes so wide a gap too narrow, by a few tenths of an eV or, in the widest, by over 2 eV, so levels may lie further from one edge or both than is given, and one just inside the true gap may be missed."]}, "run_times": {"this_property": ["Our DFT code, r²SCAN single point (12 atoms, 60 k-points): 9 s on 4 vCPUs (AMD EPYC).", "Our DFT code, HSE06 single point with band energies (12 atoms, 36 k-points, bands at 1 k-point): 34 s on 16 vCPUs (AMD EPYC).", "Our DFT code, r²SCAN single point with band energies (12 atoms, 5×5×5 k-mesh, bands at 4 k-points): 13 s on 4 vCPUs (AMD EPYC).", "Our DFT code, r²SCAN DFPT Γ-point phonons, permittivity and Born charges with their ground state (12 atoms, 60 k-points, further k-points of its own for the field's response): 26 s on 16 vCPUs (AMD EPYC).", "pydefect, finite-size charge corrections, 11 runs: 3 to 4 s each on 4 vCPUs (AMD EPYC), summing to 35 s.", "Its runs, timed or not, include those on the perfect crystal, and the semilocal search for the defect's structures."]}}